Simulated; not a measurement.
{"formula": "Rb2LiSnAs2", "space_group": "Ibam", "property": "band gap", "method": {"name": "HSE06, without phonons or spin–orbit coupling, but for the values that name the coupling", "program": "dft", "known_error": "In our tests HSE06 closed several narrow gaps, of up to 0.3 eV, and an optical one of 0.75 eV. A zero can also be false where the real crystal has a lower symmetry."}, "structure": {"cell": {"a": 6.652, "b": 15.641, "c": 6.816}, "sites": [["Rb", "8j", 0.2372, 0.1747, 0], ["Li", "4a", 0, 0, 0.25], ["Sn", "4b", 0.5, 0, 0.25], ["As", "8j", 0.2489, 0.9066, 0]], "relaxed_in": "r²SCAN+rVV10", "starting_structure": "a calculated one from the Alexandria database"}, "values": {"band_gap_eV": 0.0, "band_gap_with_spin_orbit_eV": 0.0}, "ground_state": {"method": "r²SCAN+rVV10", "program": "dft", "energy_above_hull_meV_per_atom": 74, "band_gap_eV": 0.0, "band_gap_with_spin_orbit_eV": 0.0, "magnetic_order": "none"}, "notes_on_the_results": {"notes": ["When HSE06 is made self-consistent with spin–orbit coupling, there is still no gap."]}, "run_times": {"this_property": ["HSE06 single point with band energies (12 atoms, 48 k-points, bands at 4 k-points): 49 s on 16 vCPUs (Intel Xeon).", "r²SCAN+SOC single point with band energies (12 atoms, 75 k-points, with a search for the band edges over many further k-points): 35 s on 16 vCPUs (Intel Xeon).", "HSE06+SOC single point with band energies (12 atoms, 48 k-points, bands at 2 k-points): 3.4 min on 32 vCPUs (Intel Xeon).", "r²SCAN single point (12 atoms, 32 k-points): 15 s on 4 vCPUs (Intel Xeon).", "r²SCAN single point (12 atoms, 256 k-points): 11 s on 16 vCPUs (Intel Xeon).", "r²SCAN single point with band energies (12 atoms, 128 k-points, bands at 115 k-points): 20 s on 16 vCPUs (Intel Xeon).", "Together these used 2.4 vCPU-hours."]}}